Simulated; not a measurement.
{"formula": "Mn3Si", "space_group": "Pmm2", "property": "orbital make-up of the electronic states", "method": {"name": "r²SCAN, with Löwdin's projections of the states", "program": "our DFT code", "known_error": "In our tests on 61 crystals, our DFT code and VASP agreed within 0.05 eV on a centre and 1 point on a share nine times in ten, but another choice of orbitals often changes a share by 10 to 60% of itself, and typically moves a centre by 0.1 eV, or by 0.3 for an early metal's d and 0.7 for a metal's p."}, "notes": ["Our DFT code projects the states on free atoms' orbitals, made orthogonal by Löwdin's method, and our own script averages over energy, so counts and shares are approximate.", "A shell's centre is the mean energy of the middle 80% of its filled states, over all its element's atoms, and its marks are the means around their 10% and 90% points. Its count includes its share of the bonds, so a formally empty shell has one too.", "Energies are from the Fermi level, and states are counted down to −12 eV, or −17 for Si 3p. A shell may have gaps between its marks, so its centre is a mean and needn't be a level. Weight in a distant band can pull a mark far out, and the centre too.", "Densities of states are of both spins, and are converged to about 5%, except beside narrow peaks and in dips. Those at the Fermi level are averaged over about 0.1 eV, so beside a steep edge they take in its tail.", "The rest of the states lies in shells that aren't named, such as most elements' outer s, or in no orbital, as between the atoms. Most metals' empty p shells aren't projected on, so their neighbours' counts and shares take in part of that weight.", "The remaining notes are on the crystal's structure and ground state.", "Another structure of this formula, one from the Materials Project in space group I4mm, lies 59 meV per atom below the crystal.", "r²SCAN can give a metal moments that are too large, or that the real one lacks, and can choose the wrong order.", "r²SCAN's large moments on Mn made several metals' volumes over 5% too large in our tests."], "caution": "The crystal's structure or ground state is in some doubt; see the notes after the results.", "structure": {"cell": {"a": 3.509, "b": 5.311, "c": 2.782}, "sites": [["Mn", "1a", 0, 0, 0], ["Mn", "2h", 0.5, 0.2587, 0.4563], ["Si", "1b", 0, 0.5, 0.953]], "relaxed_in": "r²SCAN", "starting_structure": "a calculated one from the Alexandria database"}, "values": {"filled_shells": {"Mn 3d": {"electrons_per_atom": 5.7, "centre_eV": -2.81, "lower_mark_eV": -4.6, "upper_mark_eV": -0.8}, "Si 3p": {"electrons_per_atom": 3.3, "centre_eV": -4.25, "lower_mark_eV": -7.6, "upper_mark_eV": -1.0}}, "states_at_the_fermi_level_per_eV_per_atom": 0.64, "mean_states_per_eV_per_atom_in_ranges_from_the_fermi_level": {"−1.5 to 0 eV": 0.73, "−0.3 to 0 eV": 0.69, "0 to 0.3 eV": 0.59, "0 to 1.5 eV": 0.73}, "shares_at_the_fermi_level_percent": {"Mn 3d": 81, "Si 3p": 8, "the rest": 11}, "states_at_the_fermi_level_per_eV_per_atom_of_its_element": {"Mn 3d": 0.7, "Si 3p": 0.2}}, "ground_state": {"method": "r²SCAN", "program": "our DFT code", "energy_above_hull_meV_per_atom": 121, "magnetic_order": "antiferromagnetic"}, "notes_on_the_results": {"notes": ["Within 1.5 eV of the Fermi level the density of states, per eV and atom and averaged over about 0.1 eV, is highest (1.33) at +1.45 eV. Within 1.5 eV of the Fermi level it is lowest (0.57) at +0.55 eV.", "The remaining notes are on the crystal's structure and ground state.", "The crystal's relaxation began in space group P4/mmm with 4 atoms in the primitive cell, and didn't keep that symmetry.", "The crystal lies 121 meV per atom above another structure of this formula, one from our own calculations in space group I4/mmm."]}, "run_times": {"this_property": ["Our DFT code, r²SCAN single point with density of states (8 atoms, 490 k-points, 3,211-point k-mesh for the density of states, spin-polarised): 38 s on 16 vCPUs (AMD EPYC)."]}}